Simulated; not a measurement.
{"material": "amorphous SiO₂/largely crystalline HfO₂ with an oxide layer of 75% Tc and 25% B", "family": "dipole layers between amorphous silica and largely crystalline hafnia", "design": {"dopant": "B", "codopant": "Tc", "share": 75}, "added_cations_1e14_per_cm2": {"B": 1.81, "Tc": 5.44}, "method": "Learned potentials made this structure. NEP89 quenched the two films, and PET-MAD relaxed them, and then, with every mass set to 25 u, melted the middle of the stack at 5000 K, held it at 3200 K for 4.5 ps, cooled it to 1400 K in 9 ps and then to 100 K, and relaxed it. r²SCAN at 500 eV (PAW, Γ point, dipole correction) then relaxed it for up to 12 steps, towards 0.12 eV/Å. Atoms tagged 0 stayed where the potentials put them, and those tagged 2 moved as one body. The undoped stacks' and crystalline oxides' values were calculated beforehand in the DFT code, with the same PAW files. A threshold shift is the vacuum step of a blank, which is the same stack with a layer of HfO₂, less this stack's. In trials with Tc alone, no chain of bonds joined the silica to the hafnia in 8 of 11 cells. The shift of such a cell is that of two separate faces with the oxide between them, and not of a bonded gate stack.", "check_against_measurements": "This method missed its check: for six elements, differences between mean shifts were 0.32 V off, where 0.25 was allowed and predicting no change gives 0.44. That supports a large change's direction, and not its size. The other quantities are unchecked. No measured shift was compared for B. No measured shift was compared for Tc.", "limits": "There is no silicon channel, gate metal or fixed charge, and the layer was put at the interface by hand. The potentials have no explicit long-range electrostatics. PET-MAD's energies favour large dipoles more than r²SCAN's do, so it probably exaggerates differences between layers. The slab's free faces can set its gap. The melt's height is fixed by an assumed volume for each oxide, which the added thickness mostly repeats.", "note": "This is one small glass. Its step scatters from glass to glass by 0.6 to 1.2 V, depending on the layer, so only the mean of many is a prediction. A state's shares are as the DFT code divides it among the atoms, and another division would give other shares.", "zero_of_the_shifts": "The blank only adds HfO₂ to HfO₂, which should shift nothing, yet its vacuum step lies 0.26 ± 0.05 V from that of the stack with no layer, for an unknown cause. So the zero of these shifts is unsure by about that much, and those from the blank were mostly more negative than the measured ones.", "left_out_of_the_mean_because": "the gap was under 0.2 eV", "r2SCAN": {"vacuum_step_hafnia_less_silica_eV": -0.427, "slab_gap_eV": 0.125, "highest_filled_state_shares": {"O": 0.36, "Si": 0.0, "Hf": 0.02, "Tc": 0.62, "B": 0.0}, "lowest_empty_state_shares": {"O": 0.48, "Si": 0.0, "Hf": 0.01, "Tc": 0.5, "B": 0.01}, "threshold_shift_V": -1.248, "largest_force_left_eV_per_angstrom": 0.276, "dopants": {"B": {"effective_coordination_number": 3.41, "oxygen_bond_angstrom": 1.415, "share_of_its_oxygens_on_Si": 0.0, "share_of_its_oxygens_on_Hf": 0.83}, "Tc": {"effective_coordination_number": 3.66, "oxygen_bond_angstrom": 1.712, "share_of_its_oxygens_on_Si": 0.09, "share_of_its_oxygens_on_Hf": 0.35}}, "Si_O_Si_bridges": 46, "oxygens_on_one_Si": 4, "O_O_bonds": 1}, "structure_from_the_learned_potentials": {"cell_angstrom": [10.5, 10.5, 32.0], "elements": "O O O Si O O O Si Si Si O O O O Si O O O O O O O O O O Si Si O O O Si Si O Si O O Si O O O Si Si Si O Si O O Si O O O O O O O O Si O Si O O Si Si O Si O Si Si O Si O O O Hf O O Hf O O Hf O O O Hf O O Hf Hf Hf O O Hf Hf O O O Hf Hf O O O O O O O Hf O Hf Hf Hf O O O O O O O Hf O O Hf O O Hf O Hf O O O Hf Hf O Hf O O O O O O O O Hf Hf O O Tc O O B Tc O Tc O O O Tc Tc O O O O B O O O O O Tc O O O O O O O O", "tags": "10011101101011011000001010011010111000100000101001110010001011000011011122122111111212222111221121222212211112121222111122112111111121211222212111111111111111111111111111111111", "positions_angstrom": [[8.197, 10.431, 12.332], [8.244, 7.063, 5.385], [1.873, 1.411, 7.204], [3.258, 3.905, 12.265], [2.754, 5.38, 12.853], [1.994, 6.224, 10.436], [1.326, 9.439, 7.473], [8.11, 6.248, 11.226], [9.872, 2.648, 9.812], [7.905, 9.722, 8.68], [7.248, 2.494, 12.473], [9.821, 8.393, 6.663], [8.488, 9.748, 17.408], [2.224, 2.727, 12.776], [4.308, 3.884, 6.594], [1.355, 0.333, 11.971], [5.817, 3.37, 10.34], [9.495, 9.501, 9.01], [7.973, 9.884, 5.47], [5.726, 4.216, 5.87], [7.394, 2.097, 5.737], [3.8, 10.243, 7.698], [9.952, 1.913, 12.835], [7.485, 3.846, 7.787], [7.684, 6.041, 9.655], [7.238, 3.66, 6.174], [0.405, 1.994, 6.954], [0.724, 2.6, 10.686], [7.208, 5.084, 11.986], [1.698, 5.361, 7.94], [4.599, 8.984, 13.196], [2.68, 9.256, 8.321], [3.307, 3.879, 10.647], [1.95, 9.422, 11.471], [8.76, 1.704, 10.508], [7.784, 0.582, 7.8], [1.443, 4.853, 6.41], [3.001, 4.612, 5.899], [4.857, 3.811, 12.718], [8.394, 4.509, 5.395], [8.338, 4.94, 8.645], [3.43, 1.327, 7.594], [1.965, 6.646, 8.879], [0.536, 7.417, 8.936], [7.253, 9.31, 11.608], [4.382, 4.26, 8.197], [9.314, 4.146, 9.666], [0.031, 8.687, 8.066], [7.431, 8.528, 7.642], [2.373, 9.564, 9.906], [3.251, 9.067, 12.365], [5.811, 9.491, 12.305], [0.649, 3.451, 6.317], [0.347, 5.81, 5.606], [7.067, 9.702, 10.042], [4.195, 2.248, 6.506], [9.213, 5.822, 5.922], [9.158, 5.789, 7.548], [6.299, 3.705, 11.886], [9.852, 1.128, 6.073], [4.911, 7.452, 13.68], [0.957, 1.896, 12.133], [8.248, 0.815, 6.246], [3.086, 7.684, 8.261], [8.273, 8.459, 6.227], [10.147, 2.132, 8.349], [0.83, 6.574, 11.553], [4.367, 3.349, 9.554], [3.798, 1.894, 9.066], [8.521, 1.518, 12.105], [1.286, 5.535, 12.787], [0.919, 8.193, 11.76], [9.181, 1.044, 24.339], [5.257, 9.88, 25.04], [1.574, 7.216, 16.504], [3.983, 2.738, 26.237], [5.456, 6.201, 24.727], [5.081, 4.351, 20.244], [9.506, 7.946, 24.013], [3.987, 4.321, 22.096], [8.223, 3.285, 21.369], [7.12, 0.69, 21.031], [2.474, 4.975, 21.06], [2.877, 7.763, 25.984], [7.244, 5.97, 21.096], [1.089, 4.414, 24.544], [5.35, 2.667, 24.697], [7.81, 1.001, 25.875], [0.419, 6.41, 24.527], [4.482, 9.885, 14.553], [9.146, 7.047, 17.503], [8.294, 6.482, 19.426], [2.636, 4.416, 25.847], [3.438, 9.718, 26.432], [8.884, 3.747, 24.049], [7.281, 6.722, 23.603], [0.018, 2.612, 24.804], [2.151, 1.002, 22.385], [6.056, 8.149, 25.529], [6.905, 5.988, 26.224], [3.843, 4.321, 24.202], [6.371, 4.386, 24.32], [7.604, 1.78, 18.431], [8.771, 9.522, 25.838], [1.182, 8.358, 25.074], [0.866, 6.056, 21.175], [9.593, 4.995, 20.439], [5.342, 7.971, 18.783], [9.133, 1.355, 21.646], [8.032, 7.622, 25.399], [4.684, 8.01, 20.763], [9.179, 2.67, 26.357], [3.595, 4.417, 17.864], [1.506, 2.746, 26.409], [1.607, 6.172, 26.288], [1.161, 0.755, 24.869], [4.884, 6.276, 22.59], [6.347, 7.635, 21.871], [1.452, 9.482, 22.626], [5.43, 2.646, 22.607], [10.268, 9.851, 24.276], [3.91, 7.791, 24.326], [6.556, 6.482, 18.462], [5.556, 0.692, 22.22], [6.194, 0.058, 26.615], [8.282, 4.99, 22.541], [9.489, 0.148, 19.934], [5.965, 9.316, 23.043], [7.7, 7.752, 11.726], [3.136, 8.143, 22.254], [7.5, 10.405, 19.116], [7.244, 8.391, 20.067], [7.943, 4.314, 25.722], [6.291, 3.604, 17.674], [6.474, 0.939, 24.31], [9.519, 9.985, 22.328], [1.87, 7.851, 20.676], [6.704, 2.753, 26.205], [9.335, 6.047, 25.735], [3.86, 0.941, 24.361], [4.062, 6.029, 26.246], [0.249, 9.207, 20.827], [2.736, 1.137, 26.008], [0.318, 1.98, 22.654], [0.969, 6.037, 18.893], [8.871, 8.388, 16.367], [1.816, 2.793, 18.837], [3.794, 10.301, 21.879], [7.419, 3.083, 18.348], [0.672, 1.599, 19.066], [0.766, 8.867, 18.576], [4.782, 3.597, 18.694], [3.387, 7.397, 18.493], [1.917, 0.61, 14.959], [5.08, 7.614, 16.571], [5.109, 6.504, 15.246], [1.676, 7.433, 18.155], [9.903, 2.591, 20.033], [0.233, 1.004, 17.571], [3.061, 9.857, 17.097], [9.741, 6.185, 11.446], [8.989, 3.744, 20.165], [10.215, 8.735, 15.436], [9.762, 7.522, 20.528], [4.374, 2.003, 19.033], [7.587, 8.1, 15.314], [1.831, 6.737, 22.939], [3.374, 0.295, 15.722], [8.187, 4.037, 18.97], [4.082, 1.747, 16.189], [1.443, 0.554, 20.447], [5.793, 9.821, 18.365], [10.061, 5.693, 22.751], [6.482, 5.548, 15.254], [3.033, 2.582, 21.884], [3.807, 5.48, 15.415]]}, "structure_after_r2SCAN": {"cell_angstrom": [10.5, 10.5, 32.0], "elements": "O O O Si O O O Si Si Si O O O O Si O O O O O O O O O O Si Si O O O Si Si O Si O O Si O O O Si Si Si O Si O O Si O O O O O O O O Si O Si O O Si Si O Si O Si Si O Si O O O Hf O O Hf O O Hf O O O Hf O O Hf Hf Hf O O Hf Hf O O O Hf Hf O O O O O O O Hf O Hf Hf Hf O O O O O O O Hf O O Hf O O Hf O Hf O O O Hf Hf O Hf O O O O O O O O Hf Hf O O Tc O O B Tc O Tc O O O Tc Tc O O O O B O O O O O Tc O O O O O O O O", "tags": "10011101101011011000001010011010111000100000101001110010001011000011011122122111111212222111221121222212211112121222111122112111111121211222212111111111111111111111111111111111", "positions_angstrom": [[8.205, 10.426, 12.312], [8.244, 7.063, 5.385], [1.873, 1.411, 7.204], [3.267, 3.898, 12.256], [2.772, 5.378, 12.837], [1.99, 6.219, 10.431], [1.326, 9.439, 7.473], [8.115, 6.242, 11.227], [9.875, 2.651, 9.813], [7.905, 9.722, 8.68], [7.247, 2.482, 12.462], [9.821, 8.393, 6.663], [8.02, 9.368, 17.447], [2.229, 2.728, 12.754], [4.308, 3.884, 6.594], [1.347, 0.331, 11.943], [5.823, 3.363, 10.332], [9.495, 9.501, 9.01], [7.973, 9.884, 5.47], [5.726, 4.216, 5.87], [7.394, 2.097, 5.737], [3.8, 10.243, 7.698], [9.952, 1.912, 12.825], [7.485, 3.846, 7.787], [7.688, 6.04, 9.652], [7.238, 3.66, 6.174], [0.405, 1.994, 6.954], [0.724, 2.602, 10.686], [7.212, 5.072, 11.97], [1.698, 5.361, 7.94], [4.587, 8.997, 13.226], [2.68, 9.256, 8.321], [3.311, 3.888, 10.636], [1.957, 9.421, 11.468], [8.761, 1.71, 10.504], [7.784, 0.582, 7.8], [1.443, 4.853, 6.41], [3.001, 4.612, 5.899], [4.861, 3.799, 12.705], [8.394, 4.509, 5.395], [8.338, 4.94, 8.645], [3.43, 1.327, 7.594], [1.965, 6.646, 8.879], [0.536, 7.417, 8.936], [7.25, 9.302, 11.613], [4.382, 4.26, 8.197], [9.32, 4.149, 9.656], [0.031, 8.687, 8.066], [7.431, 8.528, 7.642], [2.364, 9.567, 9.897], [3.272, 9.078, 12.333], [5.826, 9.468, 12.34], [0.649, 3.451, 6.317], [0.347, 5.81, 5.606], [7.062, 9.693, 10.04], [4.195, 2.248, 6.506], [9.213, 5.822, 5.922], [9.158, 5.789, 7.548], [6.304, 3.696, 11.883], [9.852, 1.128, 6.073], [4.87, 7.466, 13.734], [0.958, 1.89, 12.133], [8.248, 0.815, 6.246], [3.086, 7.684, 8.261], [8.273, 8.459, 6.227], [10.147, 2.132, 8.349], [0.833, 6.571, 11.555], [4.372, 3.347, 9.556], [3.798, 1.894, 9.066], [8.524, 1.512, 12.101], [1.313, 5.545, 12.792], [0.929, 8.189, 11.754], [9.217, 0.807, 24.458], [5.293, 9.644, 25.159], [1.44, 7.033, 16.538], [4.019, 2.501, 26.357], [5.492, 5.964, 24.847], [5.089, 4.123, 20.366], [9.547, 7.714, 24.128], [4.002, 4.091, 22.224], [8.287, 3.061, 21.45], [7.05, 0.513, 21.184], [2.461, 4.731, 21.196], [2.912, 7.526, 26.103], [7.277, 5.742, 21.223], [1.125, 4.177, 24.664], [5.386, 2.431, 24.816], [7.846, 0.764, 25.995], [0.455, 6.173, 24.646], [4.423, 9.933, 14.549], [9.101, 6.786, 17.557], [8.25, 6.205, 19.524], [2.672, 4.18, 25.966], [3.473, 9.481, 26.552], [8.92, 3.528, 24.174], [7.314, 6.52, 23.719], [0.054, 2.375, 24.924], [2.024, 0.82, 22.147], [6.092, 7.912, 25.648], [6.941, 5.752, 26.344], [3.879, 4.084, 24.321], [6.407, 4.15, 24.44], [7.4, 1.599, 18.59], [8.806, 9.285, 25.957], [1.218, 8.122, 25.194], [0.866, 5.834, 21.26], [9.645, 4.75, 20.468], [5.272, 7.769, 18.999], [9.183, 1.143, 21.64], [8.068, 7.386, 25.518], [4.602, 7.68, 20.941], [9.215, 2.434, 26.476], [3.539, 4.438, 18.018], [1.542, 2.51, 26.529], [1.643, 5.935, 26.408], [1.196, 0.518, 24.988], [4.991, 5.936, 22.735], [6.322, 7.386, 22.016], [1.43, 9.327, 22.706], [5.474, 2.457, 22.747], [10.304, 9.614, 24.395], [3.946, 7.554, 24.445], [6.486, 6.27, 18.59], [5.46, 0.5, 22.344], [6.23, -0.179, 26.734], [8.296, 4.73, 22.652], [9.283, -0.206, 19.967], [5.902, 9.101, 23.13], [7.711, 7.748, 11.71], [3.041, 8.014, 22.364], [7.333, 10.228, 19.283], [7.13, 8.164, 20.209], [7.979, 4.077, 25.842], [6.232, 3.488, 17.77], [6.51, 0.703, 24.43], [9.527, 9.793, 22.416], [1.812, 7.664, 20.767], [6.74, 2.516, 26.325], [9.371, 5.81, 25.854], [3.896, 0.705, 24.481], [4.098, 5.792, 26.366], [0.152, 8.997, 20.868], [2.772, 0.9, 26.127], [0.318, 1.806, 22.764], [1.031, 5.841, 18.965], [8.74, 8.128, 16.465], [1.77, 2.298, 18.258], [3.738, 10.085, 21.902], [7.33, 2.911, 18.468], [0.467, 1.344, 18.692], [0.658, 8.66, 18.608], [4.714, 3.528, 18.772], [3.318, 7.454, 18.448], [1.851, 0.705, 14.794], [5.223, 7.537, 16.625], [5.061, 6.48, 15.288], [1.605, 7.263, 18.182], [9.918, 2.322, 20.042], [-0.474, 0.768, 17.422], [2.943, 10.138, 17.048], [9.748, 6.171, 11.453], [9.059, 3.48, 20.206], [10.118, 8.724, 15.726], [9.704, 7.279, 20.568], [4.212, 1.951, 18.978], [7.675, 7.696, 15.22], [1.816, 6.544, 23.037], [3.292, 0.45, 15.62], [8.168, 3.822, 19.057], [4.027, 1.92, 15.965], [1.146, 0.396, 20.44], [5.558, 9.651, 18.665], [10.067, 5.457, 22.841], [6.312, 5.375, 15.201], [3.167, 2.303, 21.869], [3.666, 5.599, 15.5]]}, "run_times": ["melt and quench of 2 cells with the learned potential PET-MAD, 64 runs (176 atoms): 3,810 to 7,221 s each on 4 vCPUs (AMD EPYC).", "r²SCAN relaxation, 127 runs (176 atoms): 197 to 989 s each on 16 vCPUs (AMD EPYC, Intel Xeon).", "HSE06 single point, 3 runs (176 atoms): 1,290 to 1,454 s each on 16 vCPUs (AMD EPYC, Intel Xeon)."]}